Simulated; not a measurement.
{"formula": "CdZn(SCN)4", "space_group": "I-4", "property": "surface energy and band edges", "of": {"face": "(2 1 1)", "terminations": ["half a plane of S, with C at 1.57 Å, N (out of SCN) at 2.67 Å, half a plane of S at 3.35 Å and Cd at 3.71 Å beneath it as cut", "half a plane of S, with SC (out of SCN) at 0.72 Å, CN at 1.24 Å, S at 1.36 Å, N at 1.58 Å, C at 1.68 Å, N at 1.92 Å, Zn at 2.21 Å, Cd at 3.05 Å, half a plane of S at 3.36 Å and SCN at 4.08 Å beneath it as cut"]}, "method": {"name": "r²SCAN on a slab", "program": "dft"}, "notes": ["The cut isn't flat, but goes round some atoms.", "The cut breaks 3.6 Cd–S (2.58 Å) bonds per nm², for the two new faces together.", "The slab's two sides differ, so its energy and stress are their means, and any pair of numbers is in the order of the terminations.", "The slab is bare and stoichiometric. A learned potential (PET-OMat) chose its cut.", "The remaining notes are on the crystal's structure and ground state.", "The gap in r²SCAN is typically 20 to 30% too narrow, by our tests."], "caution": "Some of these results are doubtful; see the notes after them.", "values": {"mean_surface_energy_J_per_m2": null, "ionisation_energy_eV": null, "electron_affinity_eV": null}, "structure": {"cell": {"a": 11.116, "c": 4.548}, "sites": [["Cd", "2a", 0, 0, 0], ["Zn", "2c", 0, 0.5, 0.25], ["C", "8g", 0.0734, 0.2753, 0.8849], ["N", "8g", 0.0441, 0.3611, 0.0131], ["S", "8g", 0.1179, 0.1571, 0.6993]], "relaxed_in": "r²SCAN", "starting_structure": "a measured one from the Crystallography Open Database", "slab": {"atoms": 84, "thickness_A": 20.1, "surface_cell": {"a": 8.18, "b": 10.41, "gamma": 100.5}}}, "ground_state": {"method": "r²SCAN", "program": "dft", "energy_above_hull_meV_per_atom": 271, "magnetic_order": "none"}, "notes_on_the_results": {"notes": ["As cut, the slab has an electric field inside, from a polar cut or from charge that passes between its sides, and it wasn't relaxed. Another termination of this face needn't have one. Such a field tilts a slab's levels, and makes its energy depend on its thickness. So its figures are unreliable, and none is given as a value."], "on_the_method": {"known_error": "None applies, since it gives no value."}}, "run_times": {"this_property": ["The learned potential PET-OMat, first guess at the structure, which DFT may not use (14 atoms): 10 s on 4 vCPUs (AMD EPYC).", "The learned potential PET-OMat, screening and relaxations of candidate slabs, 5 runs (at most 128 atoms): from 2.9 min (1 face) to 9.4 min (12 faces) on 16 vCPUs, summing to 25 min.", "r²SCAN single point, 19 runs: from 26 s (42 atoms, 10 k-points, cell with vacuum) to 9.2 min (84 atoms, 42 k-points, cell with vacuum) on 16 vCPUs, summing to 58 min.", "r²SCAN single point, 5 runs (14 atoms): from 18 s (50 k-points) to 33 s (54 k-points) on 4 vCPUs (Intel Xeon), summing to 2.0 min.", "r²SCAN relaxation in a fixed cell (42 atoms, 8 k-points, cell with vacuum, 20 steps): 1.8 min on 16 vCPUs (Intel Xeon).", "r²SCAN single point with band energies (14 atoms, 24 k-points, bands at 1 k-point): 14 s on 4 vCPUs (Intel Xeon).", "HSE06 single point (14 atoms, 24 k-points): 16 s on 16 vCPUs (Intel Xeon).", "Together these used 23 vCPU-hours.", "These runs were for 8 cuts of its faces together."]}}